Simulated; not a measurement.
{"formula": "MnRh4Al3", "space_group": "I4/mmm", "property": "relaxed structure and formation energy", "method": {"name": "r²SCAN", "program": "dft", "known_error": "On magnetic metals in our tests, it missed measured formation enthalpies by 0.08 eV per atom and volumes by 2% on average. Its competing phases and elements may have used any of our builds. Put on one zero, their energies agreed within 0.13 meV per atom in nine of ten, but about one magnetic run in fifty ended in another state."}, "notes": ["A learned potential took the relaxation's first steps, and DFT finished it. No distortion of lower symmetry was looked for, except any that an order of spins or orbitals brings, so the crystal may be unstable against one.", "The hull is built from a list of measured and predicted phases of these elements, in the same method. Most of those were relaxed by a learned potential and then loosely by DFT, which in a few left the potential's cell as it was.", "In our tests the cohesive energies of 22 transition metals missed by 0.4 eV per atom on average, and a compound carries its elements' errors in proportion.", "The states at the Fermi level are averaged over about 0.1 eV.", "A label such as Al1 counts that element's sites, in the structure's order.", "The formation energy is relative to antiferromagnetic δ-Mn (lower in r²SCAN than its usual form), fcc Rh and fcc Al.", "r²SCAN can give a metal moments that are too large, or that the real one lacks, and can choose the wrong order."], "structure": {"cell": {"a": 4.226, "c": 12.001}, "sites": [["Mn", "2a", 0, 0, 0], ["Rh", "8g", 0, 0.5, 0.1276], ["Al", "2b", 0, 0, 0.5], ["Al", "4e", 0, 0, 0.2489]], "relaxed_in": "r²SCAN", "before_relaxation": {"source": "a guess, made by putting other elements into another crystal's structure, and relaxing or resizing it with learned potentials", "space_group": "I4/mmm", "cell": {"a": 4.23, "c": 11.985}, "sites": [["Mn", "2a", 0, 0, 0], ["Rh", "8g", 0, 0.5, 0.1278], ["Al", "2b", 0, 0, 0.5], ["Al", "4e", 0, 0, 0.2489]]}}, "values": {"formation_energy_eV_per_atom": -1.026, "energy_above_hull_meV_per_atom": 0, "cohesive_energy_eV_per_atom": 5.5, "band_gap_eV": 0.0, "states_at_fermi_level_per_eV_per_atom": 0.15, "unenhanced_sommerfeld_coefficient_mJ_per_K2_per_mol_of_atoms": 0.36, "density_g_per_cm3": 8.48, "volume_Å3_per_atom": 13.4, "magnetic_order": "ferromagnetic", "kind_of_order_is_decided_in_this_method": true, "net_moment_μB_per_formula_unit": 4.63, "dimensions_of_bonding": 3, "is_polar": false, "nearest_neighbours_Å": {"Rh–Al": 2.57, "Mn–Rh": 2.61}, "neighbours": {"Mn": "8 Rh at 2.61 Å and 6 Al at 2.99 Å", "Rh": "6 Al (2 at 2.57, 2 at 2.58 and 2 at 2.61 Å), 2 Mn at 2.61 Å and 6 Rh (1 at 2.94, 4 at 2.99 and 1 at 3.06 Å)", "Al1": "8 Rh at 2.61 Å, 4 Mn at 2.99 Å and 2 Al at 3.01 Å", "Al2": "8 Rh (4 at 2.57 and 4 at 2.58 Å), 1 Mn at 2.99 Å and 5 Al (4 at 2.99 and 1 at 3.01 Å)"}, "lowest_mixture_of_other_formulas": [{"formula": "MnRh6Al5", "space_group": "Cmmm", "share_of_atoms": 0.5, "formation_energy_eV_per_atom": -1.078, "structure_is_from": "Alexandria"}, {"formula": "MnRh3Al2", "space_group": "P-3m1", "share_of_atoms": 0.5, "formation_energy_eV_per_atom": -0.97, "structure_is_by_analogy": true}], "energy_above_that_mixture_meV_per_atom": -2}, "notes_on_the_results": {"notes": ["Another structure of this formula, one from Alexandria in space group Pmmm, lies 9 meV per atom above the crystal.", "The relaxed crystal is itself among the listed phases, one built by analogy with a form of LiRh₄Al₃.", "Its electrons could fill whole bands, but these overlap the next by at least 1.39 eV."]}, "run_times": {"relaxation_and_ground_state": ["The learned potential PET-OMat, first guess at the structure, which DFT may not use (8 atoms): 7 s on 4 vCPUs (AMD EPYC).", "r²SCAN single point, 7 runs (spin-polarised): from 6 s (8 atoms, 100 k-points) to 19 s (8 atoms, 800 k-points) on 4 vCPUs (AMD EPYC), summing to 87 s.", "r²SCAN single point, 5 runs (spin-polarised): from 10 s (16 atoms, 200 k-points, light settings) to 32 s (32 atoms, 196 k-points) on 16 vCPUs (AMD EPYC), summing to 84 s.", "r²SCAN relaxation, 2 runs (spin-polarised, 4 steps): 10 s (8 atoms, 400 k-points) and 45 s (32 atoms, 196 k-points) on 16 vCPUs (AMD EPYC).", "r²SCAN single point (16 atoms, 392 k-points, spin-polarised): 78 s on 16 vCPUs (AMD EPYC).", "r²SCAN single point with band energies (8 atoms, 784 k-points, bands at 184 k-points, spin-polarised): 12 s on 16 vCPUs (AMD EPYC).", "Together these used 67 vCPU-minutes."]}}